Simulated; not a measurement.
{"formula": "Ba2HfZrN4", "space_group": "P4mm", "property": "refractive index and optical absorption", "method": {"name": "r²SCAN by independent particles, moved to HSE06's gap, without excitons, local fields, phonons or spin–orbit coupling", "program": "dft", "known_error": "In our tests on 54 crystals with direct gaps over 1.2 eV, it missed the refractive index measured below the gap by 3% on average, while Abbe numbers were about a quarter too high, and absorption near the edge was often only half the measured."}, "notes": ["The onsets share the error of HSE06's gap. In our tests on 150 semiconductors to which it gave 1 to 4 eV, HSE06 missed the measured gap by 0.3 eV on average, and was up to about 1 eV too narrow in ionic ones.", "The remaining notes are on the crystal's structure and ground state.", "The gap in r²SCAN is typically 20 to 30% too narrow, by our tests."], "caution": "Some of these results are doubtful; see the notes after them.", "values": {"refractive_index_at_long_wavelengths": 2.51, "electronic_permittivity": 6.3, "refractive_index_at_589_nm": 2.77, "refractive_index_at_589_nm_by_polarisation": {"across c": 2.76, "along c": 2.78}, "birefringence_at_long_wavelengths": 0.131, "birefringence_at_589_nm": 0.024, "abbe_number": null, "onset_of_direct_absorption_at_1_per_μm_eV": 2.19, "onset_above_band_gap_eV": 0.01, "onset_of_direct_absorption_at_10_per_μm_eV": 2.96, "direct_absorption_at_589_nm_per_μm": 0, "efficiency_of_an_ideal_solar_cell_0.5_μm_thick_by_direct_absorption_percent": 18.3}, "structure": {"cell": {"a": 4.15, "c": 8.404}, "sites": [["Ba", "1a", 0, 0, 0], ["Ba", "1b", 0.5, 0.5, 0.3034], ["Hf", "1a", 0, 0, 0.5603], ["Zr", "1b", 0.5, 0.5, 0.7336], ["N", "1a", 0, 0, 0.3248], ["N", "1b", 0.5, 0.5, 0.9701], ["N", "2c", 0.5, 0, 0.6427]], "relaxed_in": "r²SCAN", "starting_structure": "a calculated one from the Open Quantum Materials Database"}, "ground_state": {"method": "r²SCAN", "program": "dft", "energy_above_hull_meV_per_atom": 0, "magnetic_order": "none"}, "notes_on_the_results": {"notes": ["Every transition is moved up by 0.62 eV, which makes the least direct gap 2.19 eV, as in HSE06. That is also its band gap, to within 0.02 eV.", "The transition across r²SCAN's least direct gap, at Z, is allowed: its Kane energy 2|p|²/m is 2.11 eV, as a mean over polarisations (3.2 across c and 0.00 along c). That is summed over the 2 transitions within about 0.03 eV of the lowest.", "Some polarisation reaches 1 per μm at 2.19 eV, and at 2.82 eV all of them do, a spread of 0.63 eV. By axis, it is first reached at 2.19 eV across c and 2.82 eV along c.", "Up to 9 eV, the mean ε₂, smoothed, has peaks of 7.7 at 5.7 eV and 7.7 at 7.7 eV.", "The mean index rises by 0.1239 from 656 to 486 nm, for an Abbe number of 14.3, which doesn't count, since the crystal absorbs at or near those wavelengths.", "Sunlight (AM1.5G) offers 10.9 mA/cm² above the band gap of 2.18 eV, of which a film 500 nm thick on a mirror, with no reflection at its front, absorbs 10.6. With only the radiative loss of a perfect absorber with that gap, a film's efficiency would be 18.3%.", "Spin–orbit coupling, which is left out, narrows the least direct gap by 0.08 eV, and may move the onsets by as much. The absorption at 589 nm could then be much stronger."]}, "run_times": {"this_property": ["HSE06 single point with band energies (8 atoms, 64 k-points, bands at 1 k-point): 17 s on 16 vCPUs (AMD EPYC).", "r²SCAN single point with independent-particle optics, 2 runs (8 atoms, 128 k-points): 11 s (1 k-point for the optics, 33 empty bands) and 1.9 min (50 empty bands) on 4 vCPUs (AMD EPYC).", "Together these used 13 vCPU-minutes."]}}